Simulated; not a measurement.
{"formula": "Pd5AgBi2", "space_group": "I4/mmm", "property": "optical response and colour of a metal", "method": {"name": "r²SCAN", "program": "dft", "known_error": "In our tests on 21 metals, its reflectance near 633 nm missed the measured one by 4 percentage points in the median, but by 19 to 28 in copper, TiN and AuAl₂, and in an earlier test by 38 in VN."}, "notes": ["The spectrum is that of independent particles, without local fields or spin–orbit coupling. The free electrons' damping isn't calculated, but taken as 0.1 eV. The transitions between bands are smeared by 0.1 eV, and their lifetimes, which would smooth peaks and dips, are left out.", "A reflectance is a flat surface's at normal incidence, and the colour is that of its mirror reflection in daylight. They and ε are means over polarisations. The film is free-standing and has that mean ε, and the sunlight is AM1.5G. The sphere is far smaller than the wavelength, and a value for a range is a mean over photon energy.", "The lowest plasmon is taken as the first energy at which ε₁ rises through zero with an ε₂ under 2, or under 5 if that zero is sharp."], "structure": {"cell": {"a": 4.993, "c": 11.601}, "sites": [["Pd", "2a", 0, 0, 0], ["Pd", "8g", 0, 0.5, 0.1206], ["Ag", "2b", 0, 0, 0.5], ["Bi", "4e", 0, 0, 0.2411]], "relaxed_in": "r²SCAN", "starting_structure": "a calculated one from the Alexandria database"}, "values": {"unscreened_plasma_energy_of_free_electrons_eV": 5.03, "least_unscreened_plasma_energy_over_polarisations_eV": 4.53, "polarisation_of_plasmon_and_onset": "across c", "lowest_plasmon_eV": null, "interband_onset_eV": null, "reflectance_percent": {"450 nm": 58, "550 nm": 61, "633 nm": 62, "650 nm": 62}, "permittivity_at_633_nm": {"ε1": -6.2, "ε2": 25}, "interband_ε2": {"0.5 eV": 38, "0.75 eV": 45, "1 eV": 44, "1.25 eV": 35, "1.5 eV": 26, "2 eV": 24, "3 eV": 12, "5 eV": 5.9}, "plasmonic_quality_−ε1/ε2_at_633_nm": 0.24, "colour_CIELAB": {"L*": 83, "a*": -1, "b*": 3, "C*": 3}, "sunlight_absorbed_by_an_opaque_piece_percent": 36, "daylight_through_a_10_nm_film_percent": 20, "width_of_hyperbolic_range_eV": 0.0, "absorption_of_a_small_sphere_in_water_um2_per_um3": {"400 to 700 nm": 15, "700 to 1350 nm": 4.4}, "mean_interband_ε2_from_800_to_2500_nm": 38}, "ground_state": {"method": "r²SCAN", "program": "dft", "energy_above_hull_meV_per_atom": 79, "magnetic_order": "none"}, "notes_on_the_results": {"notes": ["The free electrons' plasma energy is 5.03 eV (5.3 across c and 4.5 along c). The plasmon is given for light polarised across c, where the crystal conducts best. That polarisation's ε₁ first rises through zero at 8.64 eV, but with an ε₂ of 2.6 that is too damped to count as a plasmon. With such a loss a zero counts only if its width is under a fifth of its energy, and this one's width is more than that energy. That polarisation has no plasmon up to 24 eV.", "For light polarised across c, the ε₂ of the transitions between bands is already over 1 at 0.3 eV, the lowest energy that is looked at, so no onset is given.", "The absorption of a small sphere of it in water has no strong, clear peak between 0.5 and 5 eV, but rises to 88 μm² per μm³ by 5 eV. The sphere's plasmon needs ε₁ near −3.5 and a small ε₂.", "From 1.45 eV to 1.89 eV, ε₁ is negative for one polarisation and positive for another, and that is the widest of several such stretches. But to count as hyperbolic it has to be larger in size than ε₂ in both, and no such range is 0.05 eV wide. Within that stretch it comes nearest at 1.76 eV, where ε is −7.4 + 25i across c and 4.7 + 27i along c."]}, "run_times": {"this_property": ["r²SCAN single point with independent-particle optics (8 atoms, 400 k-points, 200-point k-mesh for the optics, 140 bands, k·p interpolation between the k-points): 1.7 min on 4 vCPUs (AMD EPYC)."]}}